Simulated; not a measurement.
{"material": "Ru", "structure_type": "hcp", "space_group": "P6_3/mmc (194)", "method": "Plane-wave PAW DFT, on a perfect, fully ordered crystal. r²SCAN, PBEsol and RPBE each relaxed it at 0 K within its space group, and searched its primitive cell for a lower electronic or magnetic state. Each keeps its own lattice. The main method is r²SCAN, whose lattice and moments any further method takes, with no such search. Spin–orbit coupling is left out unless it's named. Each film or square line is a flawless single crystal at 295 K, with the bulk's bands, and with walls that are assumed to scatter every electron diffusely. Grain boundaries, liners, surface states and confinement are left out, so the narrowest widths only show that model's limit. It's solved in the relaxation-time approximation, in which each state takes the transport time of the nearest patch of the Fermi surface in the bulk's full Boltzmann solution for scattering by phonons. A mean is over 192 evenly spread orientations, as for long grains in series.", "lab_check": "This model passed its lab check on elemental metals' films. With diffuse faces the main method differed from 16 measured rises in resistivity of thin single-crystal films, of 6 elemental metals and nearly all from one laboratory, by 39% on average (12 too low), where our limit for passing is 50%, and gave about half of the one magnet's. It differed from 12 less certain values by a factor of 1.5 on average. An earlier study of this model missed a stricter limit on more films. Lines are unchecked. No compound has a firm check.", "conventional_cell_by_method": {"r²SCAN": {"a_A": 2.7041, "c_A": 4.2623}, "PBEsol": {"a_A": 2.6912, "c_A": 4.2476}, "RPBE": {"a_A": 2.7345, "c_A": 4.3121}}, "primitive_cell_in_r²SCAN": {"vectors_A": [[2.7041, 0.0, 0.0], [-1.3521, 2.3418, 0.0], [0.0, 0.0, 4.2623]], "fractional_sites": [["Ru", 0.3333, 0.6667, 0.25], ["Ru", 0.6667, 0.3333, 0.75]]}, "largest_difference_from_a_fuller_solution_on_the_Cartesian_axes_at_5_to_20_nm_percent": {"r²SCAN": 1.5, "PBEsol": 1.4, "RPBE": 1.4, "r²SCAN with spin–orbit coupling": 1.8}, "widths_nm": [2, 3, 4, 5, 7, 10, 15, 20, 30, 50], "mean_resistivity_uohm_cm": {"r²SCAN": {"bulk": 6.45, "film": [17.8, 14.3, 12.5, 11.3, 9.99, 8.93, 8.09, 7.66, 7.24, 6.91], "line": [30.6, 22.6, 18.6, 16.2, 13.4, 11.3, 9.64, 8.82, 8.0, 7.35]}, "PBEsol": {"bulk": 5.99, "film": [17.1, 13.7, 11.9, 10.8, 9.48, 8.44, 7.61, 7.19, 6.77, 6.44], "line": [29.9, 22.0, 18.1, 15.7, 12.9, 10.8, 9.15, 8.33, 7.52, 6.88]}, "RPBE": {"bulk": 7.04, "film": [18.7, 15.1, 13.2, 12.1, 10.7, 9.58, 8.71, 8.28, 7.85, 7.51], "line": [31.7, 23.6, 19.5, 17.0, 14.2, 12.0, 10.3, 9.46, 8.62, 7.97]}, "r²SCAN with spin–orbit coupling": {"bulk": 6.61, "film": [18.0, 14.5, 12.7, 11.5, 10.2, 9.1, 8.26, 7.83, 7.4, 7.07], "line": [30.8, 22.9, 18.9, 16.4, 13.6, 11.5, 9.81, 8.98, 8.16, 7.52]}}, "least_and_most_of_the_orientations_tried_in_r²SCAN_uohm_cm": {"film": {"5 nm": [8.05, 13.3], "10 nm": [6.87, 10.0], "20 nm": [6.2, 8.39]}, "line": {"5 nm": [10.2, 17.8], "10 nm": [8.06, 12.1], "20 nm": [6.83, 9.44]}}, "by_top_face_in_r²SCAN_uohm_cm": {"(0001), with the current along [11-20]": {"film": {"5 nm": 10.6, "10 nm": 8.93, "20 nm": 7.97}, "line": {"5 nm": 14.7, "10 nm": 11.1, "20 nm": 9.09}}, "(0001), with the current at right angles to [11-20]": {"film": {"5 nm": 10.6, "10 nm": 8.93, "20 nm": 7.97}, "line": {"5 nm": 17.2, "10 nm": 12.0, "20 nm": 9.38}}, "(10-10), with the current along [-12-10]": {"film": {"5 nm": 11.1, "10 nm": 9.25, "20 nm": 8.12}, "line": {"5 nm": 14.7, "10 nm": 11.1, "20 nm": 9.09}}, "(10-10), with the current at right angles to [-12-10]": {"film": {"5 nm": 8.05, "10 nm": 6.87, "20 nm": 6.2}, "line": {"5 nm": 10.2, "10 nm": 8.06, "20 nm": 6.84}}, "(11-20), with the current along [0001]": {"film": {"5 nm": 8.09, "10 nm": 6.89, "20 nm": 6.21}, "line": {"5 nm": 10.2, "10 nm": 8.06, "20 nm": 6.83}}, "(11-20), with the current at right angles to [0001]": {"film": {"5 nm": 13.3, "10 nm": 10.0, "20 nm": 8.39}, "line": {"5 nm": 17.2, "10 nm": 12.0, "20 nm": 9.38}}, "(10-11), with the current along [-12-10]": {"film": {"5 nm": 11.4, "10 nm": 9.34, "20 nm": 8.15}, "line": {"5 nm": 14.9, "10 nm": 11.2, "20 nm": 9.17}}, "(10-11), with the current at right angles to [-12-10]": {"film": {"5 nm": 10.9, "10 nm": 8.35, "20 nm": 7.03}, "line": {"5 nm": 14.1, "10 nm": 9.95, "20 nm": 7.85}}}, "mean_resistivity_of_a_10_nm_line": {"range_across_methods_as_percent_of_their_mean": 11.0, "over_copper's_in_the_same_functional": {"r²SCAN": 1.39, "PBEsol": 1.34, "RPBE": 1.38, "r²SCAN with spin–orbit coupling": 1.41}}, "mean_resistivity_of_a_5_nm_line": {"range_across_methods_as_percent_of_their_mean": 8.3, "over_copper's_in_the_same_functional": {"r²SCAN": 1.12, "PBEsol": 1.09, "RPBE": 1.1, "r²SCAN with spin–orbit coupling": 1.13}}, "run_times": ["r²SCAN relaxation of the crystal, with a search for lower electronic states, in the DFT code (2 atoms): 27 s on 16 vCPUs (AMD EPYC).", "PBEsol relaxation of the crystal, with a search for lower electronic states, in the DFT code (2 atoms): 21 s on 16 vCPUs (AMD EPYC).", "RPBE relaxation of the crystal, with a search for lower electronic states, in the DFT code (2 atoms): 22 s on 16 vCPUs (AMD EPYC).", "r²SCAN phonons and phonon-limited resistivity, in the DFT code (2 atoms): 51 s on one H200.", "PBEsol phonons and phonon-limited resistivity, in the DFT code (2 atoms): 40 s on one H200.", "RPBE phonons and phonon-limited resistivity, in the DFT code (2 atoms): 46 s on one H200.", "r²SCAN with spin–orbit coupling phonons and phonon-limited resistivity, in the DFT code (2 atoms): 77 s on one H200."]}